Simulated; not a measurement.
{"formula": "ScHf3Ir4", "space_group": "Pmmm", "property": "plasma frequency and Fermi velocity", "method": {"name": "r²SCAN", "program": "The DFT code and BoltzTraP2 26.3.1", "known_error": "In our tests on 28 metals, its plasma frequencies missed the measured ones by 13% in the median and were mostly too high, most of all in the magnets Fe and FeSn, at 1.7 and 2.6 times the measured."}, "notes": ["BoltzTraP2 interpolated the bands from 640 irreducible k-points. The sums over the Fermi surface are at 300 K, without spin–orbit coupling. The plasma frequency is Drude's, unscreened. All electrons are taken to have one mean free path λ, which isn't calculated. Correlations that make electrons heavier are left out."], "structure": {"cell": {"a": 3.552, "b": 4.397, "c": 8.786}, "sites": [["Sc", "1a", 0, 0, 0], ["Hf", "1c", 0, 0, 0.5], ["Hf", "2r", 0, 0.5, 0.2467], ["Ir", "1f", 0.5, 0.5, 0], ["Ir", "1h", 0.5, 0.5, 0.5], ["Ir", "2s", 0.5, 0, 0.2524]], "relaxed_in": "r²SCAN", "starting_structure": "a calculated one from the Alexandria database"}, "values": {"plasma_frequency_eV": 5.26, "rms_fermi_velocity_1e5_m_per_s": 5.16, "resistivity_times_mean_free_path_1e-16_ohm_m2": 10.3, "lowest_plasma_frequency_eV": 3.99, "highest_plasma_frequency_eV": 7.08, "resistivity_times_mean_free_path_along_best_axis_1e-16_ohm_m2": 5.78, "resistivity_times_mean_free_path_along_worst_axis_1e-16_ohm_m2": 17.3}, "ground_state": {"method": "r²SCAN", "program": "dft", "energy_above_hull_meV_per_atom": 68, "magnetic_order": "none"}, "notes_on_the_results": {"notes": ["The plasma frequency is 7.08 eV along a, 4.11 along b and 3.99 along c, with a root mean square of 5.26. On their own k-mesh, these sums have 0.68 states per eV and atom at the Fermi level.", "The resistivity times λ is 5.78 × 10⁻¹⁶ Ω m² along a, 16.4 along b and 17.3 along c, with a harmonic mean of 10.3."]}, "run_times": {"this_property": ["r²SCAN single point with band energies (8 atoms, 336 k-points, bands at 107 k-points): 28 s on 4 vCPUs (AMD EPYC).", "r²SCAN single point with band energies, 4 runs (8 atoms, 336 k-points): from 8 s (bands at 270 k-points) to 25 s (bands at 640 k-points) on 16 vCPUs, summing to 67 s.", "BoltzTraP2, band interpolation and Boltzmann transport, 3 runs (8 atoms): from 15 s (10 bands, 270 irreducible k-points) to 19 s (10 bands, 640 irreducible k-points) on 4 vCPUs (AMD EPYC), summing to 50 s.", "Together these used 23 vCPU-minutes."]}}